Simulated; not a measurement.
{"formula": "C", "space_group": "Fd-3m", "property": "the optical frequencies, with the atoms that move in each", "method": {"name": "lattice dynamics at Γ, starting from the crystal as relaxed in revTPSS", "program": "VASP 6.6.1", "run_in": "revTPSS", "as_run": ["VASP calculated the vibrations at Γ from displacements in revTPSS, for the relaxed crystal."], "in_general": "The harmonic frequencies at the zone centre of the primitive cell are calculated in the ground state's own method and magnetic order, for a metal or an insulator. They leave out the longitudinal shift, anharmonicity and the rest of the zone, so they can't show that a crystal is stable. Against 15 or more crystals' measurements, r²SCAN's and HSE06's highest frequency was typically 2 or 3% off, more if soft. Our DFT code gives the force constants, or VASP the forces on displaced atoms, from which our own scripts take them. The scripts impose the crystal's symmetry and the acoustic sum rule, and find the modes."}, "notes": ["VASP calculated the vibrations at Γ from displacements in revTPSS, for the relaxed crystal."], "structure": {"origin_choice": 2, "cell": {"a": 3.561}, "sites": [["C", "8a", 0.125, 0.125, 0.125]], "relaxed_in": "revTPSS", "starting_structure": "a measured one from the Crystallography Open Database"}, "values": {"lowest_optical_vibration_at_Γ_in_cm⁻¹": 1301, "highest_vibration_at_Γ_without_the_longitudinal_shift_in_cm⁻¹": 1301}, "notes_on_the_results": {"notes": ["Optical vibrations at Γ in cm⁻¹: 1301 (×3).", "The root mean square of all the frequencies at Γ, with the three acoustic ones as zero, is 920 cm⁻¹."]}, "run_times": {"this_calculation": ["VASP, revTPSS forces in one displaced cell for Γ phonons (2 atoms, 9×9×9 k-mesh): 11 s on 16 vCPUs (Intel Xeon)."]}}